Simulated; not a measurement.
{"formula": "Y2HfO5", "space_group": "P2_1/c", "property": "spin–orbit splittings at the band edges", "method": {"name": "r²SCAN with spin–orbit coupling", "program": "dft", "known_error": "In our tests on 11 semiconductors with no atom heavier than tellurium, r²SCAN's split-off energies were typically 5% under the measured ones (in Carrier and Wei, arXiv:cond-mat/0403409), while its gaps are usually too narrow, and its spin splittings have had only one test against measurement (Sakano et al., arXiv:1205.3005)."}, "notes": ["The bands, and so the gap, were made self-consistent with spin–orbit coupling, with no atom moved.", "The crystal has an inversion, which with time reversal keeps every level twofold, so no band's spins are split.", "Coordinates of k are in the reciprocal axes of the conventional cell.", "The remaining notes are on the crystal's structure and ground state.", "The gap in r²SCAN is typically 20 to 30% too narrow, by our tests."], "caution": "The crystal's structure or ground state is in some doubt; see the notes after the results.", "values": {"r²SCAN_gap_without_the_coupling_eV": 4.67, "r²SCAN_gap_with_the_coupling_eV": 4.67, "valence_top_at": "near k = (0.17, 0, 0.38)", "conduction_bottom_at": "near k = (0, 0.48, 0)", "valence_spin_splitting_meV": 0, "valence_spin_splitting_coefficient_α_eV_Å": 0, "conduction_spin_splitting_meV": 0, "conduction_spin_splitting_coefficient_α_eV_Å": 0}, "structure": {"cell": {"a": 9.519, "b": 7.123, "c": 6.472, "beta": 105.47}, "sites": [["Y", "4e", 0.0273, 0.1262, 0.2415], ["Y", "4e", 0.355, 0.1293, 0.04], ["Hf", "4e", 0.316, 0.6108, 0.06], ["O", "4e", 0.1023, 0.6312, 0.9896], ["O", "4e", 0.1101, 0.1111, 0.9346], ["O", "4e", 0.2806, 0.1012, 0.3458], ["O", "4e", 0.3315, 0.6714, 0.3794], ["O", "4e", 0.4549, 0.1023, 0.743]], "relaxed_in": "r²SCAN", "starting_structure": "a calculated one from the Materials Project"}, "ground_state": {"method": "r²SCAN", "program": "dft", "energy_above_hull_meV_per_atom": 97, "magnetic_order": "none"}, "notes_on_the_results": {"notes": ["Without the coupling, neither edge is a threefold level that lies clear of the other bands, so no split-off energy is given.", "The remaining notes are on the crystal's structure and ground state.", "Another structure of this formula, one from the Materials Project in space group Pnma, lies 65 meV per atom below the crystal."]}, "run_times": {"this_property": ["r²SCAN+SOC single point with band energies (32 atoms, 24 k-points, with a search for the band edges over many further k-points): 36 s on 16 vCPUs (AMD EPYC)."]}}